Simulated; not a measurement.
{"formula": "Sb2Se3", "space_group": "C2/m", "property": "point defect", "of": {"defect": "As on Se's site", "site": ["Se", "4i", 0.4689, 0, 0.7088]}, "method": {"name": "r²SCAN+rVV10 supercell at one k-point, searched from several starting structures in PBEsol, corrected for its size, and set against HSE06's band edges", "program": "VASP 6.6.1, with our DFT code for the band edges and the permittivity, and pydefect 0.10.1 for the correction", "known_error": "Twenty-four acceptors' levels were 0.26 eV from measured ones on average, and mostly too deep; formation energies were 0.5 eV off for Schottky and Frenkel pairs, nearly all in halides, and a like calculation of neutral oxygen vacancies was 0.8 eV off."}, "notes": ["Only the nearest neighbours are listed, so longer bonds may be left out.", "The remaining notes are on the crystal's structure and ground state.", "Without spin–orbit coupling, a narrow gap in r²SCAN+rVV10 of a compound of Sb, Te, Hg or Tl can be too wide as well as too narrow."], "caution": "The crystal's structure or ground state is in some doubt; see the notes after the results.", "values": {"host_band_gap_eV": 0.83, "stable_charges": [0, -1], "transition_levels": [{"charges": "0/-1", "above_valence_band_eV": 0.0, "below_conduction_band_eV": 0.83, "kind": "shallow acceptor"}], "formation_energy_with_fermi_level_at_valence_band_top_eV": {"+1": 0.9, "0": 0.84, "-1": 0.84}, "formation_energy_with_fermi_level_in_mid_gap_eV": 0.43, "growth_for_these_energies": {"favours_the_defect": "most", "chemical_potentials_from_elements_at_0_K_eV": {"As": -0.09, "Se": -0.46}, "in_equilibrium_with": ["solid Sb₂AsSe₂ from our own calculations"]}}, "structure": {"cell": {"a": 14.096, "b": 4, "c": 9.913, "beta": 96.68}, "sites": [["Sb", "4i", 0.1142, 0, 0.4524], ["Sb", "4i", 0.3044, 0, 0.8632], ["Se", "4i", 0.1245, 0, 0.9616], ["Se", "4i", 0.2761, 0, 0.3452], ["Se", "4i", 0.4689, 0, 0.7088]], "relaxed_in": "r²SCAN+rVV10", "starting_structure": "a guess, made by putting other elements into another crystal's structure, and relaxing or resizing it with learned potentials"}, "ground_state": {"method": "r²SCAN+rVV10", "program": "our DFT code", "energy_above_hull_meV_per_atom": 16, "magnetic_order": "none"}, "notes_on_the_results": {"notes": ["Charges from +1 to −1 were calculated, in a supercell of 50 atoms whose images lie 9.9 Å apart. There, at one mean-value k-point, away from Γ, VASP relaxed twelve defect structures with PBEsol, and then, with r²SCAN+rVV10, the best at each charge that the defect held. A relaxation stops, often at its first step in the second functional, once it is predicted to gain under 4 meV more in the first or 8 meV in the second, and that gain is counted. One that runs out of steps may have up to 50 meV left. The size correction (after Kumagai and Oba) uses a static permittivity of 19 to 121 by axis. Of three sites it is on the one that is lowest at a charge of −1, by 0.01 and 0.11 eV in PBEsol. Its other charges were started only there, and on another site its levels may differ.", "Aligned by the mean electrostatic potential, HSE06's valence-band top lies 0.13 eV below r²SCAN+rVV10's, and its conduction-band bottom 0.11 eV above r²SCAN+rVV10's, whose gap is 0.59 eV with the supercell's settings. These values leave out spin–orbit coupling, which narrows the ground state's gap by 0.07 eV. Unless it is said below, a deep level stays put while those edges move, so its depth changes by that edge's shift.", "The level (0/−1) is shallow: no deeper state of its hole was found by a search that began in PBEsol, and a hydrogen-like model with a calculated band mass of 0.4 free-electron masses binds it by under 0.01 eV. No positive state was found to be stable in the gap (though the crossing (+1/−1) lies only 0.03 eV inside the valence band).", "At a charge of −1, it has 3 Sb at 2.69 to 2.74 Å, where Se had 3 Sb at 2.74 to 2.92 Å.", "At a charge of +1 it or the atoms near it can rearrange, but the best such structure that was found misses being stable by 0.05 eV where it comes nearest: it has 1 Se at 2.48 Å and 3 Sb at 2.77 to 2.93 Å, where Se had 3 Sb at 2.74 to 2.92 Å, and lies 0.3 Å off the site, and one Se atom has moved 1.2 Å towards the defect's site.", "The remaining notes are on the crystal's structure and ground state.", "The crystal lies 16 meV per atom above another structure of this formula, a measured one (COD 1537807) in space group Pnma, whose strongest bonds, judged by their lengths, form chains."]}, "run_times": {"this_property": ["Our DFT code, r²SCAN single point, 2 runs (10 atoms): 9 s (40 k-points) and 14 s (144 k-points) on 4 vCPUs (AMD EPYC).", "Our DFT code, r²SCAN single point with band energies (10 atoms, 96 k-points, bands at 141 k-points): 16 s on 16 vCPUs (AMD EPYC).", "Our DFT code, r²SCAN single point with band energies, 4 runs (10 atoms): from 12 s (96 k-points, bands at 10 k-points) to 18 s (96 k-points, bands at 39 k-points) on 4 vCPUs (AMD EPYC), summing to 61 s.", "Our DFT code, HSE06 single point with band energies (10 atoms, 60 k-points, bands at 7 k-points): 3.3 min on 16 vCPUs (AMD EPYC).", "Our DFT code, r²SCAN DFPT Γ-point phonons, permittivity and Born charges with their ground state (10 atoms, 144 k-points, further k-points of its own for the field's response): 2.8 min on 16 vCPUs (AMD EPYC).", "pydefect, finite-size charge corrections, 11 runs: 2 to 4 s each on 4 vCPUs (Intel Xeon), summing to 28 s.", "Its runs, timed or not, include those on the perfect crystal, and any on an element, but not those behind its hull of competing phases."]}}